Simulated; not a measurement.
{"formula": "In2Te5", "space_group": "I4/m", "property": "Seebeck coefficient against doping and temperature", "of": {"carriers": "electrons"}, "method": {"name": "Boltzmann equation at a constant relaxation time, on HSE06's bands with spin–orbit coupling, as our own script fitted them to its levels and r²SCAN's", "program": "The DFT code and BoltzTraP2 26.3.1", "known_error": "In our only tests with gaps over 1 eV in r²SCAN, on three oxides and TiCoSb, whose gaps reach 2.2 eV, it fell short of all 14 measured coefficients, typically by a third."}, "notes": ["BoltzTraP2 interpolated the bands from 453 k-points that symmetry leaves distinct, and misses further points near the edges by about 1 meV.", "Each mass is that of one parabolic band with as many electrons and the same conductivity or Seebeck coefficient.", "The values without an axis are for grains of all orientations side by side.", "While one sign of carrier conducts, the coefficient depends on how the relaxation time changes with energy, and not on its length. The second set of values has scattering in proportion to the density of states, which in doped crystals missed measurements by more, nearly always falling short, and sometimes had the wrong sign.", "Doping only moves the Fermi level in the static crystal's bands, which is crude at 10²¹ per cm³. Phonon drag and polarons are left out, and whether the crystal can be so doped or so heated isn't calculated.", "The remaining notes are on the crystal's structure and ground state.", "The gap in r²SCAN+rVV10 is typically 20 to 30% too narrow, by our tests."], "values": {"net_doping_per_cm3": [1e+18, 1e+19, 1e+20, 1e+21], "seebeck_coefficient_microvolt_per_K": {"300 K": [-474, -283, -134, -52], "600 K": [-607, -410, -229, -90], "900 K": [-675, -478, -286, -117]}, "seebeck_coefficient_with_scattering_by_density_of_states_microvolt_per_K": {"300 K": [-393, -203, -63, -20], "600 K": [-503, -307, -133, -31], "900 K": [-573, -376, -190, -48]}, "seebeck_coefficient_by_axis_microvolt_per_K": {"a": {"300 K": [-490, -300, -150, -58], "600 K": [-630, -434, -250, -102], "900 K": [-696, -500, -306, -132]}, "c": {"300 K": [-467, -275, -125, -46], "600 K": [-592, -396, -216, -80], "900 K": [-660, -462, -271, -103]}}, "conductivity_over_relaxation_time_1e18_per_ohm_m_s": {"300 K": [0.086, 0.86, 8.5, 74], "600 K": [0.082, 0.82, 8.0, 68], "900 K": [0.073, 0.73, 7.1, 59]}, "conductivity_over_relaxation_time_by_axis_1e18_per_ohm_m_s": {"a": {"300 K": [0.041, 0.41, 4.6, 51], "600 K": [0.046, 0.46, 4.8, 48], "900 K": [0.046, 0.46, 4.6, 43]}, "c": {"300 K": [0.18, 1.8, 16, 120], "600 K": [0.15, 1.5, 14, 110], "900 K": [0.13, 1.3, 12, 92]}}, "undoped_seebeck_coefficient_microvolt_per_K": {"900 K": -251}, "undoped_seebeck_coefficient_with_scattering_by_density_of_states_microvolt_per_K": {"900 K": -548}, "undoped_seebeck_coefficient_by_axis_microvolt_per_K": {"a": {"900 K": 133}, "c": {"900 K": -835}}, "undoped_conductivity_over_relaxation_time_1e18_per_ohm_m_s": {"900 K": 0.0027}, "undoped_conductivity_over_relaxation_time_by_axis_1e18_per_ohm_m_s": {"a": {"900 K": 0.0025}, "c": {"900 K": 0.0032}}, "undoped_carriers_of_each_sign_per_cm3": {"900 K": 2.4e+16}, "fermi_level_above_the_conduction_band_bottom_eV": {"300 K": [-0.07, -0.01, 0.09, 0.27], "600 K": [-0.21, -0.09, 0.05, 0.26], "900 K": [-0.39, -0.21, -0.02, 0.23]}, "conductivity_mass_in_electron_masses": {"300 K": [0.33, 0.33, 0.33, 0.38], "600 K": [0.34, 0.34, 0.35, 0.42], "900 K": [0.39, 0.39, 0.4, 0.48]}, "seebeck_mass_in_electron_masses": {"300 K": [0.86, 0.89, 1.1, 1.8], "600 K": [1.2, 1.2, 1.3, 1.6], "900 K": [1.4, 1.4, 1.4, 1.5]}, "highest_power_factor_over_relaxation_time_1e10_W_per_m_K2_s": {"300 K": 22, "600 K": 61, "900 K": 89}, "doping_at_that_power_factor_per_cm3": {"300 K": 6e+20, "600 K": 5e+20, "900 K": 5e+20}, "seebeck_coefficient_at_that_power_factor_microvolt_per_K": {"300 K": -67, "600 K": -124, "900 K": -160}, "with_a_coefficient_of_at_least_100_microvolt_per_K": {"highest_power_factor_over_relaxation_time_1e10_W_per_m_K2_s": {"300 K": 18}, "doping_at_that_power_factor_per_cm3": {"300 K": 2e+20}, "seebeck_coefficient_at_that_power_factor_microvolt_per_K": {"300 K": -100}}, "gap_of_these_bands_eV": 1.45}, "structure": {"cell": {"a": 8.105, "c": 7.352}, "sites": [["In", "4d", 0, 0.5, 0.25], ["Te", "2a", 0, 0, 0], ["Te", "8h", 0.1947, 0.3201, 0]], "relaxed_in": "r²SCAN+rVV10", "starting_structure": "a calculated one from the Alexandria database"}, "ground_state": {"method": "r²SCAN+rVV10", "program": "dft", "energy_above_hull_meV_per_atom": 0, "magnetic_order": "none"}, "notes_on_the_results": {"notes": ["The bands are r²SCAN's, corrected by a fit to HSE06's own levels at 36 k-points. Near the edges the fit misses a point that is left out of it by about 5 meV, on average.", "The bands have a gap of 1.45 eV, against a gap of 1.17 eV in r²SCAN with spin–orbit coupling.", "Within 0.3 eV of their bottom, the conduction bands have minima at a point near k = (0.01, 0, 0.54) (2 valleys), at a point near k = (0.5, 0.5, 0.25) (4 valleys, 0.07 eV higher), at a point near k = (0.28, 0.14, 0) (4 valleys, 0.17 eV higher) and at the zone-boundary point k = (1, 0, 0) (one valley, 0.30 eV higher). Here k is in the reciprocal axes of the conventional cell. Valleys with a barrier of under 15 meV between them count as one.", "The undoped values hang on the gap, and the coefficient above all on the assumption that electrons and holes have the same relaxation time. At 900 K they hold only for a perfect crystal, since a real one's defects can outnumber so few carriers. At 300 and 600 K the gap is too wide for the sums to give them.", "The highest power factor is sought among the dopings of 10¹⁷ to 10²¹ per cm³ that give the coefficient the carriers' own sign, and leave the Fermi level within 0.5 eV of the gap. At 300 K its coefficient is under 100 μV/K in size, so the carriers' own conduction of heat would leave a poor thermoelectric."]}, "run_times": {"this_property": ["r²SCAN single point, 2 runs (7 atoms): 9 s (45 k-points) and 20 s (192 k-points) on 4 vCPUs (AMD EPYC).", "r²SCAN single point with band energies, 4 runs (7 atoms, 45 k-points): from 11 s (bands at 17 k-points) to 25 s (bands at 68 k-points) on 4 vCPUs (AMD EPYC), summing to 69 s.", "r²SCAN+SOC single point with band energies, 6 runs (7 atoms, 45 k-points): from 13 s (bands at 34 k-points) to 62 s (bands at 93 k-points) on 16 vCPUs (AMD EPYC), summing to 2.8 min.", "r²SCAN+SOC single point with band energies (7 atoms, 45 k-points, bands at 6 k-points): 19 s on 4 vCPUs (AMD EPYC).", "Gaussian-process model of a hybrid's correction to the bands, 3 runs: 2 s each on 4 vCPUs (AMD EPYC), summing to 6 s.", "HSE06+SOC single point with band energies, 2 runs (7 atoms, 3×3×3 k-mesh, light settings): 68 s (bands at 12 k-points) and 76 s (bands at 18 k-points) on 16 vCPUs (AMD EPYC).", "BoltzTraP2, band interpolation and Boltzmann transport (7 atoms, 7 bands, 453 irreducible k-points): 5 s on 4 vCPUs (AMD EPYC).", "BoltzTraP2, band interpolation and search for valleys (7 atoms, 7 bands, 453 irreducible k-points): 3 s on 4 vCPUs (AMD EPYC).", "Together these used 92 vCPU-minutes."]}}